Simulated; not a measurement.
{"series": "Ions by the loss of F from WFₙCl2, in the gas", "what_changes": "the number of F ligands, n", "about": "These values are gathered from the members' own records, and the series may have further members that aren't given here. A pair of members is compared in the methods that have both. The methods disagree on it if two put it in opposite orders, each by more than any stated margin, and it's otherwise too close to tell if one is within that margin. Signs are counted likewise. A percentage is null where the mean size is within the margin. Agreement between methods doesn't show that they're right.", "quantities": [{"quantity": "the threshold at 0 K of dissociative attachment, with the electron on what is lost, in eV", "methods_and_checks": ["A threshold is the least energy that an electron has to bring for the parts at rest, with no barrier or resonance calculated, and a negative one means that the step gives out energy. Single points in PySCF, in a triple-zeta basis with diffuse functions (quadruple zeta for CCSD(T)), on ωB97X-D3(BJ) structures, with a shared spin–orbit shift and, unless the value is vertical, zero-point energy. A member may never have been made. Each ion has the lowest form that any start reached. Other isomers weren't searched for, and may lie lower. Thresholds of attachment aren't checked against measurements."], "members": [{"member": "e⁻ + WFCl2 → WCl2 + F⁻", "note": "The triplet of WCl2 lies too close to its quintet to be sure of its spin.", "ωB97M-V": 2.42, "PBE0-D3(BJ)": 2.4, "r²SCAN-D4": 2.52, "B2GP-PLYP-D3(BJ)": 2.4, "CCSD(T)": 2.34}, {"member": "e⁻ + WF2Cl2 → WFCl2 + F⁻", "ωB97M-V": 1.69, "PBE0-D3(BJ)": 1.7, "r²SCAN-D4": 1.88, "B2GP-PLYP-D3(BJ)": 1.68, "CCSD(T)": 1.59}, {"member": "e⁻ + WF3Cl2 → WF2Cl2 + F⁻", "ωB97M-V": 1.42, "PBE0-D3(BJ)": 1.51, "r²SCAN-D4": 1.76, "B2GP-PLYP-D3(BJ)": 1.49, "CCSD(T)": 1.45}, {"member": "e⁻ + WF4Cl2 → WF3Cl2 + F⁻", "ωB97M-V": 0.89, "PBE0-D3(BJ)": 1.09, "r²SCAN-D4": 1.47, "B2GP-PLYP-D3(BJ)": 1.07, "CCSD(T)": 1.0}], "agreement": {"margin": 0.05, "all methods": {"on_each_member's_sign": {"agree": 4, "disagree": 0}, "on_each_pair's_order": {"agree": 6, "disagree": 0}}, "PBE0-D3(BJ) against ωB97M-V": {"on_each_member's_sign": {"agree": 4, "disagree": 0}, "on_each_pair's_order": {"agree": 6, "disagree": 0}, "mean_difference": 0.07, "mean_absolute_difference_as_percent_of_the_mean_size": 5.0, "mean_absolute_difference_in_changes_between_members_as_percent_of_their_mean_size": 15.2}, "r²SCAN-D4 against ωB97M-V": {"on_each_member's_sign": {"agree": 4, "disagree": 0}, "on_each_pair's_order": {"agree": 6, "disagree": 0}, "mean_difference": 0.302, "mean_absolute_difference_as_percent_of_the_mean_size": 18.8, "mean_absolute_difference_in_changes_between_members_as_percent_of_their_mean_size": 32.7}, "B2GP-PLYP-D3(BJ) against ωB97M-V": {"on_each_member's_sign": {"agree": 4, "disagree": 0}, "on_each_pair's_order": {"agree": 6, "disagree": 0}, "mean_difference": 0.055, "mean_absolute_difference_as_percent_of_the_mean_size": 4.4, "mean_absolute_difference_in_changes_between_members_as_percent_of_their_mean_size": 14.0}, "CCSD(T) against ωB97M-V": {"on_each_member's_sign": {"agree": 4, "disagree": 0}, "on_each_pair's_order": {"agree": 6, "disagree": 0}, "mean_difference": -0.01, "mean_absolute_difference_as_percent_of_the_mean_size": 5.0, "mean_absolute_difference_in_changes_between_members_as_percent_of_their_mean_size": 15.2}}}, {"quantity": "the threshold at 0 K of dissociative ionisation, in eV", "methods_and_checks": ["A threshold is the least energy that an electron has to bring for the parts at rest, with no barrier or resonance calculated, and a negative one means that the step gives out energy. Single points in PySCF, in a triple-zeta basis with diffuse functions (quadruple zeta for CCSD(T)), on ωB97X-D3(BJ) structures, with a shared spin–orbit shift and, unless the value is vertical, zero-point energy. A member may never have been made. Each ion has the lowest form that any start reached. Other isomers weren't searched for, and may lie lower. The check that follows covers only the members that are marked as within it. On 16 measured thresholds of dissociative ionisation (of halomethanes, three hydrides and three carbonyls), ωB97M-V is off by a mean of 0.25 eV (2.1%), which passes the limit of 3% that was set beforehand, as do its trends."], "members": [{"member": "e⁻ + WFCl2 → WCl2⁺ + F + 2 e⁻", "ωB97M-V": 13.79, "PBE0-D3(BJ)": 13.64, "r²SCAN-D4": 13.73, "B2GP-PLYP-D3(BJ)": 13.67, "CCSD(T)": 13.66}, {"member": "e⁻ + WF2Cl2 → WFCl2⁺ + F + 2 e⁻", "note": "The singlet of WFCl2⁺ lies too close to its triplet to be sure of its spin.", "ωB97M-V": 13.37, "PBE0-D3(BJ)": 13.2, "r²SCAN-D4": 13.29, "B2GP-PLYP-D3(BJ)": 13.24, "CCSD(T)": 13.26}, {"member": "e⁻ + WF3Cl2 → WF2Cl2⁺ + F + 2 e⁻", "ωB97M-V": 13.06, "PBE0-D3(BJ)": 12.9, "r²SCAN-D4": 13.04, "B2GP-PLYP-D3(BJ)": 12.96, "CCSD(T)": 13.02}, {"member": "e⁻ + WF4Cl2 → WF3Cl2⁺ + F + 2 e⁻", "ωB97M-V": 13.14, "PBE0-D3(BJ)": 13.02, "r²SCAN-D4": 13.21, "B2GP-PLYP-D3(BJ)": 13.06, "CCSD(T)": 13.13}], "agreement": {"margin": 0.05, "all methods": {"on_each_member's_sign": {"agree": 4, "disagree": 0}, "on_each_pair's_order": {"agree": 6, "disagree": 0}}, "PBE0-D3(BJ) against ωB97M-V": {"on_each_member's_sign": {"agree": 4, "disagree": 0}, "on_each_pair's_order": {"agree": 6, "disagree": 0}, "mean_difference": -0.15, "mean_absolute_difference_as_percent_of_the_mean_size": 1.1, "mean_absolute_difference_in_changes_between_members_as_percent_of_their_mean_size": 6.6}, "r²SCAN-D4 against ωB97M-V": {"on_each_member's_sign": {"agree": 4, "disagree": 0}, "on_each_pair's_order": {"agree": 6, "disagree": 0}, "mean_difference": -0.0225, "mean_absolute_difference_as_percent_of_the_mean_size": 0.4, "mean_absolute_difference_in_changes_between_members_as_percent_of_their_mean_size": 20.2}, "B2GP-PLYP-D3(BJ) against ωB97M-V": {"on_each_member's_sign": {"agree": 4, "disagree": 0}, "on_each_pair's_order": {"agree": 6, "disagree": 0}, "mean_difference": -0.107, "mean_absolute_difference_as_percent_of_the_mean_size": 0.8, "mean_absolute_difference_in_changes_between_members_as_percent_of_their_mean_size": 7.0}, "CCSD(T) against ωB97M-V": {"on_each_member's_sign": {"agree": 4, "disagree": 0}, "on_each_pair's_order": {"agree": 6, "disagree": 0}, "mean_difference": -0.0725, "mean_absolute_difference_as_percent_of_the_mean_size": 0.5, "mean_absolute_difference_in_changes_between_members_as_percent_of_their_mean_size": 17.8}}}, {"quantity": "the threshold at 0 K of dissociative attachment, with the electron on what remains, in eV", "methods_and_checks": ["A threshold is the least energy that an electron has to bring for the parts at rest, with no barrier or resonance calculated, and a negative one means that the step gives out energy. Single points in PySCF, in a triple-zeta basis with diffuse functions (quadruple zeta for CCSD(T)), on ωB97X-D3(BJ) structures, with a shared spin–orbit shift and, unless the value is vertical, zero-point energy. A member may never have been made. Each ion has the lowest form that any start reached. Other isomers weren't searched for, and may lie lower. Thresholds of attachment aren't checked against measurements."], "members": [{"member": "e⁻ + WFCl2 → WCl2⁻ + F", "note": "The methods disagree on the spin of WCl2⁻: the sextet is lower in PBE0-D3(BJ) and r²SCAN-D4, by up to 0.41 eV. The relaxed WCl2⁻ is taken as the quartet in every method.", "ωB97M-V": 3.61, "PBE0-D3(BJ)": 3.84, "r²SCAN-D4": 4.16, "B2GP-PLYP-D3(BJ)": 3.72, "CCSD(T)": 3.62}, {"member": "e⁻ + WF2Cl2 → WFCl2⁻ + F", "note": "The triplet of WFCl2⁻ lies too close to its quintet to be sure of its spin.", "ωB97M-V": 3.54, "PBE0-D3(BJ)": 3.46, "r²SCAN-D4": 3.74, "B2GP-PLYP-D3(BJ)": 3.61, "CCSD(T)": 3.42}, {"member": "e⁻ + WF3Cl2 → WF2Cl2⁻ + F", "ωB97M-V": 2.14, "PBE0-D3(BJ)": 2.38, "r²SCAN-D4": 2.72, "B2GP-PLYP-D3(BJ)": 2.31, "CCSD(T)": 2.13}, {"member": "e⁻ + WF4Cl2 → WF3Cl2⁻ + F", "note": "CCSD(T) is unsure, since its triples move it by 0.76 eV for this value.", "ωB97M-V": 1.14, "PBE0-D3(BJ)": 1.44, "r²SCAN-D4": 2.11, "B2GP-PLYP-D3(BJ)": 1.53, "CCSD(T)": 1.3}], "agreement": {"margin": 0.05, "all methods": {"on_each_member's_sign": {"agree": 4, "disagree": 0}, "on_each_pair's_order": {"agree": 6, "disagree": 0}}, "PBE0-D3(BJ) against ωB97M-V": {"on_each_member's_sign": {"agree": 4, "disagree": 0}, "on_each_pair's_order": {"agree": 6, "disagree": 0}, "mean_difference": 0.172, "mean_absolute_difference_as_percent_of_the_mean_size": 8.1, "mean_absolute_difference_in_changes_between_members_as_percent_of_their_mean_size": 13.1}, "r²SCAN-D4 against ωB97M-V": {"on_each_member's_sign": {"agree": 4, "disagree": 0}, "on_each_pair's_order": {"agree": 6, "disagree": 0}, "mean_difference": 0.575, "mean_absolute_difference_as_percent_of_the_mean_size": 22.1, "mean_absolute_difference_in_changes_between_members_as_percent_of_their_mean_size": 26.6}, "B2GP-PLYP-D3(BJ) against ωB97M-V": {"on_each_member's_sign": {"agree": 4, "disagree": 0}, "on_each_pair's_order": {"agree": 6, "disagree": 0}, "mean_difference": 0.185, "mean_absolute_difference_as_percent_of_the_mean_size": 7.1, "mean_absolute_difference_in_changes_between_members_as_percent_of_their_mean_size": 11.6}, "CCSD(T) against ωB97M-V": {"on_each_member's_sign": {"agree": 4, "disagree": 0}, "on_each_pair's_order": {"agree": 6, "disagree": 0}, "mean_difference": 0.01, "mean_absolute_difference_as_percent_of_the_mean_size": 2.9, "mean_absolute_difference_in_changes_between_members_as_percent_of_their_mean_size": 9.8}}}]}